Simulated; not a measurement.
{"formula": "NaSnO(AsO4)", "space_group": "C2/c", "property": "spin–orbit splittings at the band edges", "method": {"name": "r²SCAN with spin–orbit coupling", "program": "dft", "known_error": "In our tests on 11 semiconductors with no atom heavier than tellurium, r²SCAN's split-off energies were typically 5% under the measured ones (in Carrier and Wei, arXiv:cond-mat/0403409), while its gaps are usually too narrow, and its spin splittings have had only one test against measurement (Sakano et al., arXiv:1205.3005)."}, "notes": ["The bands, and so the gap, were made self-consistent with spin–orbit coupling, with no atom moved.", "The crystal has an inversion, which with time reversal keeps every level twofold, so no band's spins are split.", "The remaining notes are on the crystal's structure and ground state.", "The gap in r²SCAN is typically 20 to 30% too narrow, by our tests."], "structure": {"cell": {"a": 6.866, "b": 8.992, "c": 7.237, "beta": 114.1}, "sites": [["Na", "4e", 0, 0.3303, 0.25], ["Sn", "4a", 0, 0, 0], ["As", "4e", 0, 0.6803, 0.25], ["O", "4e", 0, 0.0814, 0.25], ["O", "8f", 0.11, 0.2128, 0.6251], ["O", "8f", 0.1796, 0.4344, 0.9197]], "relaxed_in": "r²SCAN", "starting_structure": "a calculated one from the Alexandria database"}, "values": {"r²SCAN_gap_without_the_coupling_eV": 3.02, "r²SCAN_gap_with_the_coupling_eV": 3.02, "valence_top_at": "Γ", "conduction_bottom_at": "Γ", "valence_spin_splitting_meV": 0, "valence_spin_splitting_coefficient_α_eV_Å": 0, "conduction_spin_splitting_meV": 0, "conduction_spin_splitting_coefficient_α_eV_Å": 0}, "ground_state": {"method": "r²SCAN", "program": "dft", "energy_above_hull_meV_per_atom": 0, "magnetic_order": "none"}, "notes_on_the_results": {"notes": ["Without the coupling, neither edge is a threefold level that lies clear of the other bands, so no split-off energy is given."]}, "run_times": {"this_property": ["r²SCAN+SOC single point with band energies (16 atoms, 48 k-points, with a search for the band edges over many further k-points): 23 s on 16 vCPUs (Intel Xeon)."]}}